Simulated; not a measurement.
{"formula": "LiAlS3O6Cl4", "space_group": "Pnma", "property": "effective masses", "method": {"name": "r²SCAN+rVV10 without spin–orbit coupling or phonons, as the bare bands' conductivity masses, averaged over each edge's carriers at 300 K", "program": "The DFT code and BoltzTraP2 26.3.1"}, "notes": ["A carrier's mass is the harmonic mean over directions.", "The distance to the next band is the least at one k-point, among the states within 0.1 eV of the edge.", "A density-of-states mass gives the effective density of states at 300 K, and can lie under the conductivity mass where a band isn't parabolic.", "Coordinates of k are in the reciprocal axes of the conventional cell.", "The remaining notes are on the crystal's structure and ground state.", "The gap in r²SCAN+rVV10 is typically 20 to 30% too narrow, by our tests."], "caution": "Some of these results are doubtful; see the notes after them.", "structure": {"cell": {"a": 9.382, "b": 9.806, "c": 12.847}, "sites": [["Li", "4c", 0.1221, 0.25, 0.2443], ["Al", "4c", 0.2302, 0.25, 0.6329], ["S", "4c", 0.3701, 0.25, 0.0605], ["S", "8d", 0.13, 0.5396, 0.8659], ["Cl", "4c", 0.2723, 0.25, 0.7968], ["Cl", "4c", 0.4284, 0.25, 0.5471], ["Cl", "8d", 0.1118, 0.072, 0.5917], ["O", "4c", 0.2282, 0.25, 0.104], ["O", "4c", 0.4863, 0.25, 0.1336], ["O", "8d", 0.0074, 0.0794, 0.1747], ["O", "8d", 0.2475, 0.1056, 0.3206]], "relaxed_in": "r²SCAN+rVV10", "starting_structure": "a measured one from the Crystallography Open Database"}, "values": {"electron_mass_mₑ": 15, "electron_masses_by_direction_mₑ": {"along a": 9.7, "along b": 14, "along c": 34}, "electron_density_of_states_mass_mₑ": 14, "effective_density_of_conduction_states_at_300_K_per_cm3": 1.2e+21, "conduction_bottom_at": "near k = (0, 0.17, 0)", "distance_to_the_next_conduction_band_eV": 0.0, "hole_mass_mₑ": 13, "hole_masses_by_direction_mₑ": {"along a": 7.2, "along b": 18, "along c": 33}, "hole_density_of_states_mass_mₑ": 12, "effective_density_of_valence_states_at_300_K_per_cm3": 1e+21, "valence_top_at": "near k = (0, 0.17, 0)", "distance_to_the_next_valence_band_eV": 0.0}, "ground_state": {"method": "r²SCAN+rVV10", "program": "dft", "energy_above_hull_meV_per_atom": 90, "magnetic_order": "none"}, "notes_on_the_results": {"notes": ["HSE06 puts the conduction bottom at Γ, so the electrons' masses may differ from these.", "HSE06 puts the valence top at Γ, so the holes' masses may differ from these.", "The remaining notes are on the crystal's structure and ground state.", "Its volume ends 8% smaller than in the measured structure from which it began. The calculation leaves out thermal and zero-point expansion."], "on_the_method": {"known_error": "We have no test on bands as narrow as its electrons' and holes', whose masses depend strongly on the functional, and whose real carriers often hop as small polarons."}}, "run_times": {"this_property": ["r²SCAN+rVV10 single point with band energies, 6 runs (60 atoms, 8 k-points): from 11 s (bands at 2 k-points) to 2.9 min (bands at 320 k-points) on 16 vCPUs (AMD EPYC), summing to 6.9 min.", "BoltzTraP2, band interpolation and Boltzmann transport (60 atoms, 30 bands, 95 irreducible k-points): 6 s on 4 vCPUs (Intel Xeon).", "Together these used 1.8 vCPU-hours."]}}